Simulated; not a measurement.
{"property": "core-level binding energies and their shifts (XPS)", "surface": "bare monoclinic HfO₂(-111)", "species": "Zr(NMe2)4 (tetrakis(dimethylamido)zirconium), adsorbed whole. Its Zr is bonded to 2 O of the surface; 2 of its N are each bonded to 1 Hf of the surface.", "structure_from": "r²SCAN+rVV10 in our DFT code relaxed it, after a search with a learned potential. It's the lowest structure found in which the adsorbate stays whole, and its reactions, which may lead lower, weren't searched for. In that functional it lies at -3.87 eV from the clean slab and the free adsorbate.", "series": ["Core levels after adsorption of compounds of Zr on bare monoclinic HfO₂(-111), changing the ligands", "Core levels after adsorption of the compounds M(NMe2)4 on bare monoclinic HfO₂(-111), changing the central atom M", "Core levels after adsorption of Zr(NMe2)4 on bare oxides, changing the oxide", "Core levels after adsorption of Zr(NMe2)4 on monoclinic HfO₂(-111), changing how the surface is ended"], "slab": "The slab was cut from the bulk crystal, with 3 trilayers, of which the lowest is held. Its back is bare and relaxed. Here its cell has 72 O, 36 Hf, Zr, 8 C, 4 N and 24 H in all, on 1.31 nm², which makes 0.76 of the added species per nm².", "definition": "A binding energy is the energy that takes one electron out of that atom's core shell, with the other electrons relaxed and the nuclei held, as in the main line of an X-ray photoelectron spectrum (XPS). It counts from the clean face's vacuum level, with the substrate's own lines held where they are on the clean face, as spectra are aligned in practice. A measured spectrum counts from the sample's Fermi level, and so lies several eV lower, so it's the distances between the lines here, the substrate's included, that compare with one. A shift is this line less the other, so that a positive one is a higher binding energy. Its initial-state part is the change in the depth of the shell's Kohn–Sham level without a hole, and its final-state part is the rest, which is negative where the hole is better screened. Satellites, multiplets and vibrations are left out.", "method": "Plane-wave PAW DFT in VASP 6.6.1, in r²SCAN, HSE06 and PBEsol, all on that one structure, with a cutoff of 450 eV, real-space projectors, Gaussian smearing of 0.05 eV, the Γ point, and the Coulomb kernel cut off across the vacuum. The PAW files are O, Hf_sv_GW, Zr_sv, C, N_GW and H. Each energy is the difference of two self-consistent total energies, with and without the hole (ΔSCF). The hole is spherical and has no spin, and the rest of the core is frozen. The runs have no spin. The electron leaves the slab. Our own classical correction turns the thin slab, with a hole in every cell, into a thick solid with one hole. It treats the hole as a charge in a layered dielectric (after Komsa and Pasquarello, Phys. Rev. Lett. 110, 095505, 2013), whose permittivity is the slab's own answer to a field in r²SCAN. With a hole the bands' fillings are held, with few or no empty bands, so VASP's warnings of too few bands and of their order are expected. The energy is minimised until a step gains under 3 meV, or for at most 16 steps (twice, if those still gain over 30), in PBEsol from the ground state's orbitals, and then in each other functional from the last one's. That aims at the state which grows out of the ground state, though where the hole pulls an empty level down, electrons can drift into it. Charges are Bader's, from critic2, and count the hole's own. They're only a rough guide to a shift, since a hole makes its atom's basin swell, and the border between two atoms of one element moves easily. So a species' gain of Bader electrons overstates what the hole draws from the slab, most of all where its atom is bonded to the surface. A bond here is a distance within about 0.4 Å of the sum of two covalent radii.", "scale": "The calculation gives only differences, so each functional is made to match one measured line of each element, which no shift depends on: Zr 3d5/2 at 178.8 eV from the Fermi level in zirconium (as given by the X-Ray Data Booklet), with HSE06 made to match r²SCAN on ZrCl4 gas instead; N 1s at 405.52 eV in NH3 gas (as given by Jana and Herbert, 2023); C 1s at 290.84 eV in CH4 gas (as given by Wang and Chong, 2025); Hf 4f7/2 at 14.2 eV from the Fermi level in hafnium (as given by the X-Ray Data Booklet), with HSE06 made to match r²SCAN on HfCl4 gas instead; O 1s at 539.9 eV in H2O gas (as given by Ozaki et al., 2016). ", "known_errors": "Our lab check was on OH, water and small molecules on oxides, half of them on TiO₂. r²SCAN missed 14 measured shifts between two lines of one element in one sample by 0.30 eV on average, or 11% of their mean size (HSE06 by 0.31 eV and PBEsol by 0.29 eV), and by 1.1 at most, and had the right sign in 14 of the 14 of 0.2 eV or more. It missed 4 distances between lines of unlike elements by 0.34 eV on average, or 0.16% (HSE06 by 0.26 eV and PBEsol by 0.53 eV), and by 0.5 at most. That met our own marks. It had no case like this one, with such a species on this sort of substrate, so these values' errors may be larger. A transition metal's own line in a compound is less sure: r²SCAN missed 6 measured shifts of Ti, Cr, Fe and Co between gases by 0.45 eV on average, or 18% (HSE06 by 0.30 eV). The scale of Zr and Hf is set in a metallic crystal, and carries over to other materials less well. On such scales r²SCAN's binding energies of gases were off from measurements by -0.1 to +0.1 eV for Sn, -1.2 to -0.3 eV for Ti, -1.1 to -0.3 eV for Cr, +0.3 to +0.4 eV for Fe and +0.2 to +0.9 eV for Co (at most 0.3%), and no other element was tested. A distance between such a line and another element's has that error too, and shifts between like compounds should be surer. On the molecules by which we chose the PAW files, r²SCAN's shifts differed on average from those of all-electron PySCF, whose whole core relaxes, by 0.05 eV for Zr (2%; 4 molecules; 0.05 eV in the final-state part alone), 0.04 eV for N (1%; 8 molecules; 0.02 eV in the final-state part alone), 0.05 eV for C (1%; 10 molecules; 0.03 eV in the final-state part alone), 0.04 eV for Hf (2%; 3 molecules; 0.25 eV in the final-state part alone) and 0.03 eV for O (2%; 8 molecules; 0.05 eV in the final-state part alone). In tests on a few insulators and semiconductors, a line moved by 0.03 eV on average and 0.16 at most with the holes twice as far apart, at the same coverage (21 holes, in PBEsol); by 0.03 eV on average and 0.10 at most with a thicker slab (9 holes, in PBEsol); by 0.01 eV on average and 0.08 at most with a finer k-mesh (15 holes, in PBEsol); by 0.03 eV on average and 0.13 at most with a cutoff of 600 eV and exact projectors (9 holes, in r²SCAN). Between our thin slabs of one compound, the distance of the substrate's own lines from each other varies by up to about 0.4 eV (0.7 in SrTiO₃). No shift of a surface species from a free molecule was checked against measurements, and such a one also has the error of the face's vacuum level. The lines are for this coverage, and include the field of the species in the other cells. In three PBEsol tests outside metals, a quarter of the coverage moved a line by 0.14 to 0.37 eV, or 14 to 27% of the species' change to the vacuum level. A line also depends on its structure: bonds 0.02 Å shorter moved one molecule's Hf 4f by 0.22 eV.", "substrate": {"about": "Its own lines are of a hole on one atom near the clean slab's middle, which is only 4 Å under its outermost atoms, moved by their initial-state shifts to the mean of that element's atoms there.", "binding_energy_eV": {"Hf 4f7/2": {"r²SCAN": 21.57, "HSE06": 21.54, "PBEsol": 21.24}, "O 1s": {"r²SCAN": 535.48, "HSE06": 535.48, "PBEsol": 535.65}}, "standard_deviation_of_those_atoms'_levels_in_r²SCAN_eV": {"Hf": 0.1, "O": 0.33}, "electronic_permittivity_in_the_slab's_middle_in_r²SCAN": 4.6, "change_of_the_vacuum_level_from_the_clean_face's_in_r²SCAN_eV": -0.64}, "lines": [{"line": "Zr 3d5/2", "atom": "Zr1", "which_is": "Zr in Zr(NMe2)4, bonded to 4 N, and to 2 O of the surface", "atoms_like_it_with_itself": 1, "bond_lengths_ang": {"N": [2.06, 2.09, 2.25, 2.31], "surface O": [2.18, 2.42]}, "height_over_the_clean_face's_outermost_heavy_atom_ang": 1.7, "binding_energy_eV": {"r²SCAN": 185.79, "HSE06": 185.77, "PBEsol": 185.49}, "shifts": [{"from": "free Zr(NMe2)4's Zr bonded to 4 N", "eV": {"r²SCAN": 0.57, "HSE06": 0.55, "PBEsol": 0.56}, "initial-state_part_in_r²SCAN_eV": 1.44, "final-state_part_in_r²SCAN_eV": -0.87}], "in_r²SCAN": {"bader_charge_without_and_with_the_hole_e": [2.48, 2.42], "species'_gain_of_bader_electrons_with_the_hole": 0.28, "correction_for_the_hole's_images_already_included_eV": 2.76}}, {"line": "N 1s", "atom": "N2", "which_is": "N in Zr(NMe2)4, bonded to 2 C and Zr, and to Hf of the surface", "atoms_like_it_with_itself": 2, "bond_lengths_ang": {"C": [1.46, 1.46], "Zr": [2.25], "surface Hf": [2.28]}, "height_over_the_clean_face's_outermost_heavy_atom_ang": 1.4, "binding_energy_eV": {"r²SCAN": 402.82, "HSE06": 402.89, "PBEsol": 402.99}, "shifts": [{"from": "free Zr(NMe2)4's N bonded to 2 C and Zr", "eV": {"r²SCAN": -0.03, "HSE06": 0.01, "PBEsol": -0.03}, "initial-state_part_in_r²SCAN_eV": 0.92, "final-state_part_in_r²SCAN_eV": -0.95}], "in_r²SCAN": {"bader_charge_without_and_with_the_hole_e": [-1.31, -1.23], "species'_gain_of_bader_electrons_with_the_hole": 0.2, "range_of_the_like_atoms'_initial-state_shifts_from_this_one_eV": [0.0, 0.31], "correction_for_the_hole's_images_already_included_eV": 2.67}}, {"line": "C 1s", "atom": "C3", "which_is": "C in Zr(NMe2)4, bonded to 3 H and N", "atoms_like_it_with_itself": 7, "bond_lengths_ang": {"H": [1.09, 1.1, 1.1], "N": [1.45]}, "height_over_the_clean_face's_outermost_heavy_atom_ang": 4.1, "binding_energy_eV": {"r²SCAN": 290.59, "HSE06": 290.59, "PBEsol": 290.6}, "shifts": [{"from": "free Zr(NMe2)4's C bonded to 3 H and N (the mean of 8 such atoms, at 290.89 eV in r²SCAN, which lie from 290.81 to 290.98)", "eV": {"r²SCAN": -0.3, "HSE06": -0.33, "PBEsol": -0.27}, "initial-state_part_in_r²SCAN_eV": 0.63, "final-state_part_in_r²SCAN_eV": -0.93}], "in_r²SCAN": {"bader_charge_without_and_with_the_hole_e": [0.39, -0.75], "species'_gain_of_bader_electrons_with_the_hole": 0.16, "range_of_the_like_atoms'_initial-state_shifts_from_this_one_eV": [-0.15, 0.08], "correction_for_the_hole's_images_already_included_eV": 2.97}}, {"line": "C 1s", "atom": "C4", "which_is": "C in Zr(NMe2)4, bonded to 3 H and N", "atoms_like_it_with_itself": 1, "bond_lengths_ang": {"H": [1.1, 1.1, 1.11], "N": [1.46]}, "height_over_the_clean_face's_outermost_heavy_atom_ang": 1.2, "binding_energy_eV": {"r²SCAN": 290.86, "HSE06": 290.9, "PBEsol": 290.78}, "shifts": [{"from": "free Zr(NMe2)4's C bonded to 3 H and N (the mean of 8 such atoms, at 290.89 eV in r²SCAN, which lie from 290.81 to 290.98)", "eV": {"r²SCAN": -0.03, "HSE06": -0.02, "PBEsol": -0.09}, "initial-state_part_in_r²SCAN_eV": 1.34, "final-state_part_in_r²SCAN_eV": -1.37}], "in_r²SCAN": {"bader_charge_without_and_with_the_hole_e": [0.31, -0.79], "species'_gain_of_bader_electrons_with_the_hole": 0.16, "correction_for_the_hole's_images_already_included_eV": 2.62}}, {"line": "N 1s", "atom": "N5", "which_is": "N in Zr(NMe2)4, bonded to 2 C and Zr", "atoms_like_it_with_itself": 2, "bond_lengths_ang": {"C": [1.44, 1.45], "Zr": [2.09]}, "height_over_the_clean_face's_outermost_heavy_atom_ang": 2.7, "binding_energy_eV": {"r²SCAN": 402.43, "HSE06": 402.42, "PBEsol": 402.64}, "shifts": [{"from": "free Zr(NMe2)4's N bonded to 2 C and Zr", "eV": {"r²SCAN": -0.41, "HSE06": -0.45, "PBEsol": -0.37}, "initial-state_part_in_r²SCAN_eV": 0.53, "final-state_part_in_r²SCAN_eV": -0.94}], "in_r²SCAN": {"bader_charge_without_and_with_the_hole_e": [-1.28, -1.2], "species'_gain_of_bader_electrons_with_the_hole": 0.18, "range_of_the_like_atoms'_initial-state_shifts_from_this_one_eV": [0.0, 0.27], "correction_for_the_hole's_images_already_included_eV": 2.81}}, {"line": "Hf 4f7/2", "atom": "Hf6", "which_is": "surface Hf bonded to 6 O, and to N of the species", "atoms_like_it_with_itself": 2, "bond_lengths_ang": {"O": [2.06, 2.09, 2.16, 2.16, 2.17, 2.35], "species N": [2.28]}, "height_over_the_clean_face's_outermost_heavy_atom_ang": -0.8, "binding_energy_eV": {"r²SCAN": 21.34, "HSE06": 21.32, "PBEsol": 21.02}, "shifts": [{"from": "the substrate's own line", "eV": {"r²SCAN": -0.22, "HSE06": -0.21, "PBEsol": -0.22}, "initial-state_part_in_r²SCAN_eV": -0.21, "final-state_part_in_r²SCAN_eV": -0.01}], "in_r²SCAN": {"bader_charge_without_and_with_the_hole_e": [2.62, 2.74], "range_of_the_like_atoms'_initial-state_shifts_from_this_one_eV": [0.0, 0.15], "correction_for_the_hole's_images_already_included_eV": 2.46}}, {"line": "O 1s", "atom": "O7", "which_is": "surface O bonded to 3 Hf, and to Zr of the species", "atoms_like_it_with_itself": 1, "bond_lengths_ang": {"Hf": [2.16, 2.32, 2.35], "species Zr": [2.42]}, "height_over_the_clean_face's_outermost_heavy_atom_ang": -0.4, "binding_energy_eV": {"r²SCAN": 535.25, "HSE06": 535.24, "PBEsol": 535.39}, "shifts": [{"from": "the substrate's own line", "eV": {"r²SCAN": -0.24, "HSE06": -0.25, "PBEsol": -0.27}, "initial-state_part_in_r²SCAN_eV": -0.1, "final-state_part_in_r²SCAN_eV": -0.14}], "in_r²SCAN": {"bader_charge_without_and_with_the_hole_e": [-1.38, -0.84], "correction_for_the_hole's_images_already_included_eV": 2.49}}, {"line": "O 1s", "atom": "O8", "which_is": "surface O bonded to 2 Hf, and to Zr of the species", "atoms_like_it_with_itself": 1, "bond_lengths_ang": {"Hf": [2.06, 2.16], "species Zr": [2.18]}, "height_over_the_clean_face's_outermost_heavy_atom_ang": 0.1, "binding_energy_eV": {"r²SCAN": 534.78, "HSE06": 534.76, "PBEsol": 534.96}, "shifts": [{"from": "the substrate's own line", "eV": {"r²SCAN": -0.71, "HSE06": -0.73, "PBEsol": -0.7}, "initial-state_part_in_r²SCAN_eV": -0.68, "final-state_part_in_r²SCAN_eV": -0.03}], "in_r²SCAN": {"bader_charge_without_and_with_the_hole_e": [-1.31, -0.8], "correction_for_the_hole's_images_already_included_eV": 2.52}}], "agreement_of_the_functionals": {"shifts_whose_sign_they_agree_on": 6, "shifts_whose_sign_they_disagree_on": 0, "other_shifts_within_0.1_eV_of_zero_in_one_or_more": 2, "their_mean_span": "0.04 eV, or 14% of the shifts' mean size"}, "clean_face's_top_atoms'_binding_energies_in_r²SCAN_eV": ["O bonded to 2 Hf, 0.0 Å deep: 534.35", "Hf bonded to 6 O, 1.4 Å deep: 21.67", "O bonded to 3 Hf, 0.5 Å deep: 535.17", "Hf bonded to 7 O, 1.4 Å deep: 21.33", "O bonded to 4 Hf, 2.2 Å deep: 535.37", "O bonded to 3 Hf, 1.0 Å deep: 535.04", "O bonded to 3 Hf, 2.5 Å deep: 535.28"], "structure": {"about": "In Å, with z along the outward normal. The atoms with lines are numbered, and the rest of the species and the slab's nearest atoms follow.", "cell_ang": [[11.87, 0.0, 0.0], [-4.945, 11.033, 0.0], [0.0, 0.0, 24.0]], "atoms": ["Zr1 0.00 0.00 0.00", "N2 -0.59 2.15 -0.26", "C3 -1.88 0.06 2.43", "C4 1.59 -2.58 -0.42", "N5 -1.75 -0.39 1.06", "Hf6 -0.19 1.99 -2.50", "O7 -1.32 -0.02 -2.03", "O8 1.31 0.75 -1.58", "N 0.18 -2.23 -0.57", "C -0.55 -3.15 0.33", "H 1.89 -2.65 0.64", "H 1.80 -3.60 -0.82", "H 2.26 -1.84 -0.86", "H -0.31 -4.20 0.07", "H -1.62 -3.02 0.25", "H -0.25 -3.01 1.37", "C 2.81 0.57 1.26", "N 1.49 0.01 1.43", "C 1.41 -0.72 2.69", "H 3.59 -0.21 1.31", "H 2.90 1.07 0.30", "H 3.04 1.30 2.06", "H 0.44 -1.22 2.79", "H 1.53 -0.05 3.55", "H 2.19 -1.48 2.75", "C -1.95 2.51 0.13", "C 0.34 3.08 0.39", "H -2.68 1.88 -0.39", "H -2.18 3.55 -0.11", "H -2.11 2.36 1.20", "H 0.23 3.04 1.49", "H 1.37 2.84 0.14", "H 0.14 4.12 0.08", "C -3.03 -0.88 0.58", "H -2.96 -1.31 -0.42", "H -3.43 -1.67 1.23", "H -3.79 -0.08 0.55", "H -0.98 0.59 2.76", "H -2.73 0.74 2.56", "H -2.04 -0.79 3.12", "Hf 2.47 0.13 -3.16", "O 1.19 3.52 -2.54", "O 0.84 1.13 -4.11", "O -1.95 1.92 -3.75", "Hf -3.19 0.37 -3.04", "O -1.27 3.85 -2.25", "Hf -0.70 -2.15 -2.71", "Hf 2.40 -3.29 -3.15", "O 0.48 -3.90 -2.83", "O 1.26 -1.52 -3.06", "O -1.95 -3.71 -2.12", "O -2.73 -1.62 -3.53", "O -4.86 -2.71 -1.66", "O -4.19 4.68 -1.68", "O 4.30 -3.70 -2.25", "O -4.31 2.16 -2.79", "O 4.31 0.06 -2.10", "Hf -5.74 5.50 -2.59", "Hf -3.15 3.84 -3.13", "Hf -0.05 5.35 -2.87", "O 3.49 2.04 -3.60", "O -5.10 -0.15 -2.56", "O 3.65 -1.72 -3.82", "O 2.83 -5.26 -3.66"]}, "run_times": ["the ground state of a slab in VASP, in PBEsol and then r²SCAN and then HSE06, with its answer to a field (145 atoms): 3,327 s on 16 vCPUs (Intel Xeon).", "a core hole of a slab in VASP, in PBEsol and then r²SCAN and then HSE06, 8 runs (145 atoms): 2,082 to 2,947 s each on 16 vCPUs (AMD EPYC, Intel Xeon)."]}